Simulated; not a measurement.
{"formula": "YRh4B4", "space_group": "P4_2/nmc", "property": "barrier to an atom's migration", "of": {"atom": "B", "mechanism": "vacancy", "path": "the easiest"}, "method": {"name": "r²SCAN in a supercell, on paths from nudged elastic bands in the learned potential PET-MAD", "program": "The DFT code, with UPET 0.3.1 and ASE 3.30 for the paths", "known_error": ""}, "notes": ["The barrier is the least energy, above the lowest form of one isolated vacancy, at which the hops that were found join into an endless path. The energy to make the vacancy, its binding to other defects, and zero-point motion are left out.", "The supercell has 72 atoms and repeats every 10.6 Å, with the crystal's lattice held. The vacancy is neutral, since the crystal is a metal.", "The potential's own figures and the size corrections come from structures that the learned potential PET-MAD relaxed and DFT didn't. The potential was trained on r²SCAN.", "Each energy has its own size correction, for the strain between the defect and its periodic copies, which the potential finds in a cell of 288 atoms.", "The search follows a limited number of forms and hops, and can miss a lower path.", "Fixed settings of the search for hops, unless a run says otherwise: BFGS relaxes the defect's forms to 0.015 eV/Å or for 150 steps, whichever comes first. Each hop is first relaxed halfway along, in up to 5 of the roomiest ways past the atoms in between. Only hops that may bear on a barrier, and a few more, get a band, by one of those ways. Another way gets one only if its middle lies below that band's top, so a lower way can be missed. A band starts with 5 to 9 images between its ends, and has springs of 1 eV/Å² and the improved tangent. FIRE moves it to 0.3 eV/Å or for 25 steps, and then, with its top image climbing and looser limits for the others, to 0.04 eV/Å or for 80 steps. A band that passes a resting place is split there. A top image that hasn't settled is then moved on its own, by BFGS. A hop is given up if its ends relax to other places, if over 0.12 eV/Å is left on its top image, or if an atom jumps over 2.2 Å between images. In a larger cell BFGS relaxes each form and saddle to 0.01 eV/Å or for 110 steps, with a saddle kept from moving along its unstable mode, or along its band if none is found. It counts as lost there if its fastest atom's distance to one of its 4 nearest neighbours changes by over 0.3 Å. Any band still running 120 minutes into the search is stopped, and so is any relaxation at 180 minutes.", "Fixed settings of the denser bands in PET-MAD: up to 12 hops that still have no saddle, and may decide the easiest path or the barrier that was asked for, get such bands from two starts, and keep the lower. Those have 7 to 35 images between their ends, whatever number the run has set, and springs of 5 eV/Å². FIRE moves them whole for up to 250 steps, and only then do their top images climb, by BFGS. They are given up 220 minutes into the search, and in this potential the search's other two limits on time are 180 minutes longer than usual.", "Fixed settings of DFT's correction of a hop: it takes up to 10 quasi-Newton steps, which start from the potential's force constants and move no atom over 0.2 Å. They end once the next is predicted to change the energy by under 0.02 eV, or 0.06 after the last that is allowed, and that change is added. A saddle whose first forces reach 0.15 eV/Å (rms) is also tested by a step off it, if any step is left.", "The remaining notes are on the crystal's structure and ground state.", "A real form can lie above another if it is made at high pressure or temperature. DFT can also misrank two forms, as r²SCAN puts rutile above anatase, and hcp Co above bcc."], "caution": "The crystal's structure or ground state is in some doubt; see the notes after the results.", "values": {"barrier_eV": 1.64, "path_crosses_the_crystal": "in the ab plane", "hops_calculated_in_DFT": [{"between": "two B sites", "length_Å": 3.15, "saddle_above_the_lowest_form_eV": 1.64}], "neighbours_of_the_moving_atom": {"at_the_limiting_saddle": "2 Rh at 1.88 Å, 2 B at 2.66 Å and 2 Y at 2.67 Å", "nearest_other_atom_there": "Rh at 3.10 Å", "nearest_Rh_there_had_they_not_moved": "1.54 Å", "nearest_Rh_when_it_is_on_its_lattice_site": "5 at 2.19 to 2.23 Å"}, "size_correction_in_the_barrier_eV": 0.0, "by_the_learned_potential_alone": {"barrier_eV": 1.56, "energies_along_the_limiting_hop_without_size_correction_eV": [0.0, 0.36, 1.19, 1.56, 1.19, 0.35, 0.0], "limiting_hop_bows_by_Å": 0.0}}, "structure": {"origin_choice": 2, "cell": {"a": 5.309, "c": 7.416}, "sites": [["Y", "2a", 0.75, 0.25, 0.75], ["Rh", "8g", 0.25, 0.5016, 0.6047], ["B", "8g", 0.25, 0.0799, 0.9003]], "relaxed_in": "r²SCAN", "starting_structure": "a measured one from the Crystallography Open Database"}, "ground_state": {"method": "r²SCAN", "program": "dft", "energy_above_hull_meV_per_atom": 19, "magnetic_order": "none"}, "notes_on_the_results": {"notes": ["The path that was followed crosses the crystal along a, or along a like direction in a separate row. With other hops, which only the potential followed here and puts no higher than the limiting one, a path crosses the crystal in the ab plane.", "On the potential's vacancy and saddle, r²SCAN found forces of 0.13 eV/Å (rms). Relaxing them in r²SCAN moved atoms by up to 0.08 Å. That took 2 steps for the vacancy and 2 steps for the saddle.", "Of 6 candidate hops, the potential has a finished band for 4. With no correction for the cell's size, it has the limiting hop's top at 1.56 eV. The lowest hops that this calculation left to the potential are one of 1.81 Å along a, with its top at 0.24 eV; one of 3.33 Å along ⟨111⟩, at 2.46 eV. Those with no finished band include one of 3.92 Å, whose roughly relaxed middle lies at 3.35 eV.", "No barrier is given for all three directions, since DFT didn't settle the saddle in 10 steps from the learned potential's structure.", "In the supercell the potential has 1.56 eV for the saddle that limits its own easiest path, and on the same structures, with no atom moved, a second potential, PET-OMat, has 1.77 eV.", "The remaining notes are on the crystal's structure and ground state.", "Another structure of this formula, one built by analogy with a form of YIr₄B₄, in space group P4_2/n, lies 13 meV per atom below the crystal."]}, "run_times": {"this_property": ["The learned potential PET-MAD, relaxations and nudged elastic bands for a vacancy's hops, then single points of the smaller cell in PET-OMat (71 atoms, at least 4 paths, minima and saddles relaxed again with 287 atoms): 33 min on 16 vCPUs (AMD EPYC).", "The learned potential PET-MAD, finite-difference Hessian to precondition DFT's steps, 2 runs (71 atoms): 89 to 90 s each on 4 vCPUs (AMD EPYC).", "r²SCAN single point, 7 runs (71 atoms, 75 k-points): 78 s to 2.3 min each on 16 vCPUs (AMD EPYC), summing to 12 min.", "Together these used 12 vCPU-hours."]}}